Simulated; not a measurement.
{"formula": "Sr2FeTiO6", "space_group": "P4/mmm", "property": "Bader charges", "method": {"name": "r²SCAN+U (U = 2.5 eV on Fe and 1.4 eV on Ti), with Bader's analysis of the density", "program": "our DFT code", "known_error": "In our tests on over 100 crystals, our DFT code's and VASP's mean charges of an element differed by 0.01 e in the median, and by about 0.3 e at most, in perchlorates, where our DFT code's match a calculation with all the electrons."}, "notes": ["Sites are numbered by element in the order of the structure's list, and are given only where an element's atoms differ by 0.05 e or more.", "A Bader charge is not an oxidation state: in a salt it's usually smaller, and in an alloy it also counts how the atoms share the space.", "Our own script averages the atoms' charges, and gives any maximum of the density on a bond between two like atoms of a non-metal or metalloid to those atoms.", "The remaining notes are on the crystal's structure and ground state.", "In our tests on oxides, the gap in r²SCAN with a U missed measured ones by 0.5 eV on average, and was about as often too wide as too narrow.", "r²SCAN+U can choose the wrong magnetic order, or give one to a crystal that really has none."], "structure": {"cell": {"a": 3.89, "c": 7.729}, "sites": [["Sr", "2g", 0, 0, 0.2444], ["Fe", "1c", 0.5, 0.5, 0], ["Ti", "1d", 0.5, 0.5, 0.5], ["O", "2e", 0, 0.5, 0.5], ["O", "2f", 0, 0.5, 0], ["O", "2h", 0.5, 0.5, 0.2464]], "relaxed_in": "r²SCAN+U (U = 2.5 eV on Fe and 1.4 eV on Ti)", "starting_structure": "a calculated one from the Materials Project"}, "values": {"mean_charges_e": {"Sr": 1.63, "Fe": 1.97, "Ti": 2.37, "O": -1.27}, "charges_of_unlike_sites_e": {"O1": -1.33, "O2": -1.22, "O3": -1.26}, "mean_basin_volumes_Å3": {"Sr": 15.3, "Fe": 6.7, "Ti": 6.6, "O": 12.2}}, "ground_state": {"method": "r²SCAN+U", "program": "our DFT code", "energy_above_hull_meV_per_atom": 8, "magnetic_order": "ferromagnetic", "kind_of_order_is_decided_in_this_method": null}, "notes_on_the_results": {"notes": ["The remaining notes are on the crystal's structure and ground state.", "A distortion to a lower symmetry shifts atoms by up to 0.03 Å, which is averaged out in the structure that is given. Before that averaging, half of Fe has 6 O (2 at 1.88 and 4 at 1.91 Å) and half has 6 O (2 at 1.93 and 4 at 1.98 Å). Without that distortion it may have no gap.", "The search for the ground state also went on from the structure and moments of another calculation of this crystal, which had ended lower than its usual starts, and whose times aren't counted here. That calculation began from its own structure, in space group I4/mmm, which may have been a measured one.", "An antiferromagnet with a longer period may be lower."]}, "run_times": {"this_property": ["Our DFT code, r²SCAN+U single point with Bader charges (20 atoms, 200 k-points, spin-polarised): 21 s on 16 vCPUs (Intel Xeon)."]}}